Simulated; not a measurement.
{"formula": "Ba3Pd2Bi4", "space_group": "C2/m", "property": "electric field gradients and quadrupole couplings", "method": {"name": "r²SCAN+rVV10", "program": "our DFT code", "known_error": "In our tests on 74 crystals, 83 quadrupole couplings of various elements lay typically 10% from the measured ones, and within 25% four times in five, though small ones can be far off."}, "notes": ["The gradients are for atoms at rest. Vzz is the tensor's principal value of largest size. A coupling is the size of eQVzz/h, for the isotope's tabulated quadrupole moment Q (Stone, IAEA, INDC(NDS)-0833, 2021, and for Bi arXiv:2503.19488). A site's number counts its element's sites in the structure's order. The gradients are calculated with harder PAW data than usual, which can change the gradients at elements other than Bi by about a tenth.", "Spin–orbit coupling is left out, which can move the gradients at and beside Bi. In our tests it moved some heavy elements' by next to nothing, and Bi's in Bi₂Se₃ by over half.", "The gradient at Pd is what is left of large parts that cancel. In our repeats of gradients over 0.3 × 10²¹ V/m² that passed our other checks, our DFT code's and VASP's sizes differed by over a quarter at 3 of 36 sites of Pd and 12 of 55 of Pt."], "caution": "Some of these results are doubtful; see the notes after them.", "values": {"sites": {"Ba1": {"Vzz_1e21_V_per_m2": -6.28, "asymmetry": 0.9, "isotope": "137Ba", "quadrupole_coupling_size_MHz": 35.8, "highest_NQR_line_MHz": 20.2}, "Ba2": {"Vzz_1e21_V_per_m2": -1.43, "asymmetry": 0.36, "isotope": "137Ba", "quadrupole_coupling_size_MHz": 8.19, "highest_NQR_line_MHz": 4.18}, "Pd": {"Vzz_1e21_V_per_m2": -7.7, "asymmetry": 0.48, "isotope": "105Pd", "quadrupole_coupling_size_MHz": 123, "highest_NQR_line_MHz": 35.4}, "Bi1": {"Vzz_1e21_V_per_m2": 78.2, "asymmetry": 0.39, "Vzz_axis": "at 71° to its shortest bond (to Pd)", "isotope": "209Bi", "quadrupole_coupling_size_MHz": 798, "highest_NQR_line_MHz": 131}, "Bi2": {"Vzz_1e21_V_per_m2": -85.3, "asymmetry": 0.54, "Vzz_axis": "at 75° to its shortest bond (to Pd)", "isotope": "209Bi", "quadrupole_coupling_size_MHz": 870, "highest_NQR_line_MHz": 141}}}, "structure": {"cell": {"a": 12.981, "b": 4.968, "c": 9.43, "beta": 98.44}, "sites": [["Ba", "2a", 0, 0, 0], ["Ba", "4i", 0.3479, 0, 0.3399], ["Pd", "4i", 0.4116, 0, 0.7221], ["Bi", "4i", 0.0792, 0, 0.388], ["Bi", "4i", 0.2775, 0, 0.9131]], "relaxed_in": "r²SCAN+rVV10", "starting_structure": "a calculated one from the Alexandria database"}, "ground_state": {"method": "r²SCAN+rVV10", "program": "our DFT code", "energy_above_hull_meV_per_atom": 31, "magnetic_order": "none"}, "notes_on_the_results": {"notes": ["By Löwdin's projections, Bi1's p orbital along the axis of Vzz holds 0.96 electrons, and the two across it 1.31 each on average; Bi2's p orbital along the axis of Vzz holds 1.42 electrons, and the two across it 1.00 each on average. These counts move charge from anions to cations, so they compare only between sites with like neighbours, and to about 0.03 electron. In our tests such counts followed large changes of a gradient, but not always those of about 10%.", "At Ba1, Ba2 and Pd, a coarser mesh of k-points may change the gradient by up to a quarter, or by 0.04 × 10²¹ V/m² where it is small.", "Where the asymmetry is near 1, Vzz's sign and axis say little."]}, "run_times": {"this_property": ["Our DFT code, r²SCAN+rVV10 single point with electric field gradients, 2 runs (9 atoms, 800 eV cutoff): 89 s (750 k-points) and 3.1 min (1,600 k-points) on 16 vCPUs (AMD EPYC).", "Our DFT code, r²SCAN+rVV10 single point (9 atoms, 300 k-points): 17 s on 16 vCPUs (AMD EPYC).", "Together these used 78 vCPU-minutes."]}}